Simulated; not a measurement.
{"formula": "SrCo(AsO4)(OH)", "space_group": "P2_12_12_1", "property": "band gap and magnetic moments under pressure", "method": {"name": "r²SCAN+U (U = 2.3 eV on Co), from cells of slightly less and more volume with the shape and atoms relaxed, at 0 K", "program": "dft", "known_error": "In our tests of r²SCAN on nine mostly stiff crystals without moments, the gap's dE/d ln V was on average 1.0 eV from the measured one and its dE/dP 7 meV per GPa, though a soft crystal's error per GPa can be many times that, and those tests say nothing of a magnet's slopes."}, "notes": ["The remaining notes are on the crystal's structure and ground state.", "In our tests on oxides, the gap in r²SCAN with a U missed measured ones by 0.5 eV on average, and was about as often too wide as too narrow.", "r²SCAN+U can choose the wrong magnetic order, or give one to a crystal that really has none."], "caution": "Some of these results are doubtful; see the notes after them.", "structure": {"cell": {"a": 6.054, "b": 7.617, "c": 9.223}, "sites": [["Sr", "4a", 0.0264, 0.1358, 0.1675], ["Co", "4a", 0.2434, 0.2582, 0.5062], ["H", "4a", 0.0102, 0.9946, 0.4889], ["As", "4a", 0.0131, 0.6168, 0.6867], ["O", "4a", 0.0033, 0.104, 0.4344], ["O", "4a", 0.0088, 0.9408, 0.9284], ["O", "4a", 0.0673, 0.7876, 0.5751], ["O", "4a", 0.2293, 0.1414, 0.7224], ["O", "4a", 0.2377, 0.6053, 0.797]], "relaxed_in": "r²SCAN+U (U = 2.3 eV on Co)", "starting_structure": "a calculated one from the Materials Project"}, "values": {"gap_slope_with_pressure_meV_per_GPa": -1.8, "gap_slope_with_log_volume_eV": 0.16, "least_direct_gap_slope_with_log_volume_eV": 0.14, "log_moment_slope_with_log_volume": 0.04, "hydrostatic_bulk_modulus_GPa": 87.7}, "ground_state": {"method": "r²SCAN+U", "program": "dft", "energy_above_hull_meV_per_atom": 0, "band_gap_eV": 3.14, "magnetic_order": "antiferromagnetic"}, "notes_on_the_results": {"notes": ["With 2% less and more volume (steps of 0.02 in ln V), and the shape and atoms relaxed, in the same magnetic order, the pressure changes by +1.86 and −1.65 GPa, which is a bulk modulus of 87.7 GPa. Each 1% of volume changes a by 0.30%, b by 0.46% and c by 0.24%.", "The r²SCAN+U gap changes by −2 meV when squeezed and by +4 meV when stretched, so dE/d ln V is 0.16 eV and dE/dP is −1.8 meV per GPa.", "The least direct gap changes by −2 meV when squeezed and by +4 meV when stretched, so its dE/d ln V is 0.14 eV and its dE/dP is −1.6 meV per GPa.", "The integral of the spin density's size, which is 0.32 μB per atom, changes by −0.07% when squeezed and by +0.07% when stretched, so d ln m/d ln V is 0.04.", "A slope of under 1 eV in the volume is within the method's error, so even its sign is unsure."]}, "run_times": {"this_property": ["r²SCAN+U relaxation in a fixed cell, 6 runs (36 atoms, 96 k-points, spin-polarised): from 2.3 min (4 steps) to 5.4 min (5 steps) on 16 vCPUs (AMD EPYC), summing to 21 min.", "r²SCAN+U single point with band energies, 3 runs (36 atoms, 96 k-points, bands at 57 k-points, spin-polarised): 88 s to 1.9 min each on 16 vCPUs (AMD EPYC), summing to 4.9 min.", "Together these used 6.8 vCPU-hours."]}}